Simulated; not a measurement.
{"material": "amorphous SiO₂/largely crystalline HfO₂ with an oxide layer of 75% Ta and 25% Nb", "family": "dipole layers between amorphous silica and largely crystalline hafnia", "design": {"dopant": "Ta", "codopant": "Nb", "share": 25}, "added_cations_1e14_per_cm2": {"Nb": 1.81, "Ta": 5.44}, "method": "Learned potentials made this structure. NEP89 quenched the two films, and PET-MAD relaxed them, and then, with every mass set to 25 u, melted the middle of the stack at 5000 K, held it at 3200 K for 4.5 ps, cooled it to 1400 K in 9 ps and then to 100 K, and relaxed it. r²SCAN at 500 eV (PAW, Γ point, dipole correction) then relaxed it for up to 12 steps, towards 0.12 eV/Å. Atoms tagged 0 stayed where the potentials put them, and those tagged 2 moved as one body. The undoped stacks' and crystalline oxides' values were calculated beforehand in the DFT code, with the same PAW files. A threshold shift is the vacuum step of a blank, which is the same stack with a layer of HfO₂, less this stack's.", "check_against_measurements": "This method missed its check: for six elements, differences between mean shifts were 0.32 V off, where 0.25 was allowed and predicting no change gives 0.44. That supports a large change's direction, and not its size. The other quantities are unchecked. No measured shift was compared for Nb.", "limits": "There is no silicon channel, gate metal or fixed charge, and the layer was put at the interface by hand. The potentials have no explicit long-range electrostatics. PET-MAD's energies favour large dipoles more than r²SCAN's do, so it probably exaggerates differences between layers. The slab's free faces can set its gap. The melt's height is fixed by an assumed volume for each oxide, which the added thickness mostly repeats.", "note": "This is one small glass. Its step scatters from glass to glass by 0.6 to 1.2 V, depending on the layer, so only the mean of many is a prediction. A state's shares are as the DFT code divides it among the atoms, and another division would give other shares.", "zero_of_the_shifts": "The blank only adds HfO₂ to HfO₂, which should shift nothing, yet its vacuum step lies 0.26 ± 0.05 V from that of the stack with no layer, for an unknown cause. So the zero of these shifts is unsure by about that much, and those from the blank were mostly more negative than the measured ones. This layer's mean shift is negative from the blank and positive from the stack with no layer, so the calculation doesn't show which way it moves a threshold.", "threshold_shift_of_all_cells_V": {"mean": -0.196, "standard_error": 0.076, "cells": 127, "mean_from_the_stack_with_no_layer": 0.067}, "r2SCAN": {"vacuum_step_hafnia_less_silica_eV": -1.643, "slab_gap_eV": 3.554, "highest_filled_state_shares": {"O": 0.96, "Si": 0.01, "Hf": 0.02, "Nb": 0.01, "Ta": 0.01}, "lowest_empty_state_shares": {"O": 0.32, "Si": 0.0, "Hf": 0.03, "Nb": 0.56, "Ta": 0.1}, "threshold_shift_V": 0.627, "largest_force_left_eV_per_angstrom": 0.116, "dopants": {"Nb": {"effective_coordination_number": 4.73, "oxygen_bond_angstrom": 1.923, "share_of_its_oxygens_on_Si": 0.11, "share_of_its_oxygens_on_Hf": 0.33}, "Ta": {"effective_coordination_number": 4.51, "oxygen_bond_angstrom": 1.897, "share_of_its_oxygens_on_Si": 0.44, "share_of_its_oxygens_on_Hf": 0.28}}, "Si_O_Si_bridges": 42, "oxygens_on_one_Si": 12, "O_O_bonds": 0}, "structure_from_the_learned_potentials": {"cell_angstrom": [10.5, 10.5, 30.0], "elements": "O Si O O O Si Si Si Si O O Si O O O O Si O O O O O O Si O Si O O O O O Si O O O O Si O O Si O O Si O Si Si O O O Si Si Si Si O Si Si O Si O O O Si Si O O O O O O O O O O Hf O O O Hf Hf Hf O O O Hf O O O O Hf Hf Hf Hf O Hf Hf O O O O O Hf Hf O O O Hf Hf Hf O O O O O O O Hf O O O O O O O Hf O O Hf Hf Hf O O Hf O O O O Hf O O O O O O Hf Nb O Ta O Ta O O O O O O Ta Ta Nb O Ta O O O O O O O O O O O Ta", "tags": "1001110111111100000110001101011101111010101110000101000111010000011100012222111221212111111121221122212122212222111211122112121221112211221122121111111111111111111111111111", "positions_angstrom": [[3.134, 8.682, 12.283], [4.524, 10.298, 5.933], [1.972, 4.996, 6.479], [3.224, 0.015, 9.84], [2.165, 4.577, 10.953], [5.614, 0.669, 13.024], [3.104, 3.962, 7.05], [8.832, 4.831, 10.216], [6.165, 7.939, 10.479], [0.537, 8.391, 10.599], [9.494, 2.5, 14.253], [0.388, 9.344, 11.921], [4.251, 0.593, 12.19], [7.339, 4.749, 10.832], [4.598, 0.019, 7.571], [3.506, 0.895, 5.27], [0.924, 6.164, 6.944], [7.426, 4.479, 6.326], [9.435, 8.549, 8.643], [3.775, 3.55, 13.017], [9.411, 9.992, 12.136], [1.912, 10.171, 6.875], [0.801, 6.593, 8.514], [9.848, 1.529, 6.278], [0.66, 8.421, 13.203], [7.959, 5.107, 15.393], [3.828, 8.836, 5.709], [7.512, 8.625, 11.029], [4.62, 3.964, 6.382], [4.557, 4.388, 15.344], [3.232, 6.778, 10.283], [10.316, 7.466, 9.5], [3.237, 8.404, 8.228], [5.589, 2.004, 13.998], [7.417, 6.868, 19.337], [3.869, 7.36, 15.297], [2.88, 0.579, 11.313], [7.57, 10.186, 7.526], [9.15, 2.594, 17.292], [2.565, 8.672, 6.753], [6.936, 0.557, 12.056], [9.697, 3.078, 6.684], [4.294, 2.996, 14.452], [5.329, 7.392, 11.753], [3.708, 7.266, 11.768], [2.15, 1.126, 6.153], [9.974, 0.565, 7.591], [9.91, 5.659, 6.56], [6.497, 2.114, 6.914], [3.302, 5.175, 10.002], [7.138, 0.727, 6.343], [8.055, 10.143, 11.285], [8.919, 4.444, 7.032], [8.658, 4.427, 8.651], [4.135, 9.626, 8.856], [6.112, 5.106, 9.858], [5.402, 9.104, 9.673], [2.47, 3.468, 12.092], [6.092, 4.233, 8.528], [1.443, 0.051, 11.832], [2.488, 2.455, 7.049], [8.942, 10.105, 8.409], [6.124, 3.7, 6.985], [1.508, 7.546, 6.27], [8.492, 1.073, 5.498], [6.33, 6.679, 9.467], [8.531, 0.255, 9.847], [9.442, 6.33, 10.274], [3.309, 4.565, 8.515], [6.03, 0.002, 5.397], [0.724, 1.404, 5.42], [4.747, 4.775, 10.634], [3.652, 2.689, 22.912], [5.402, 3.806, 23.193], [0.155, 5.216, 22.711], [5.395, 5.177, 24.662], [5.247, 6.548, 20.551], [7.161, 0.158, 20.578], [7.01, 5.336, 20.559], [7.155, 1.223, 24.303], [7.152, 10.466, 22.721], [1.967, 1.256, 20.904], [1.901, 10.426, 24.675], [5.274, 2.718, 19.304], [7.149, 7.94, 22.904], [1.997, 9.737, 17.464], [1.871, 9.276, 20.982], [8.833, 9.352, 21.01], [1.76, 8.291, 19.067], [3.702, 0.01, 20.565], [0.363, 5.407, 20.6], [1.949, 2.626, 19.408], [3.64, 5.217, 22.712], [8.988, 2.869, 19.47], [8.905, 3.804, 23.196], [8.898, 5.179, 24.663], [0.077, 9.463, 19.094], [5.398, 4.03, 21.054], [8.907, 10.427, 24.673], [5.402, 10.427, 24.676], [5.399, 9.057, 23.203], [3.65, 5.323, 20.61], [3.649, 10.465, 22.719], [5.487, 9.277, 21.015], [0.154, 2.69, 22.914], [3.645, 6.468, 24.297], [1.902, 3.807, 23.2], [0.126, 0.219, 20.662], [0.154, 10.467, 22.715], [0.148, 7.941, 22.907], [5.406, 2.37, 24.723], [1.894, 7.62, 24.726], [8.912, 4.353, 21.006], [0.121, 1.651, 19.27], [5.463, 1.3, 20.745], [3.653, 1.22, 24.303], [0.603, 4.395, 15.814], [6.709, 6.127, 15.266], [7.26, 0.448, 16.117], [1.905, 2.369, 24.73], [5.4, 7.617, 24.725], [0.716, 0.985, 15.423], [7.334, 1.56, 18.781], [7.147, 6.47, 24.292], [0.22, 4.12, 19.1], [7.145, 5.216, 22.707], [5.584, 7.941, 19.055], [8.9, 9.058, 23.199], [0.154, 1.218, 24.303], [3.74, 8.868, 19.181], [4.812, 6.231, 17.902], [8.887, 8.287, 18.994], [7.156, 2.691, 22.909], [8.895, 7.62, 24.724], [5.492, 2.602, 17.271], [1.945, 4.02, 21.096], [1.898, 9.058, 23.2], [3.648, 7.94, 22.913], [2.508, 2.149, 11.189], [3.619, 3.956, 19.144], [1.899, 5.178, 24.674], [8.903, 2.37, 24.73], [7.096, 9.398, 18.943], [0.148, 6.472, 24.297], [2.436, 0.422, 16.141], [7.373, 3.603, 15.609], [7.213, 2.176, 16.865], [1.083, 6.978, 15.129], [9.89, 3.854, 13.168], [10.041, 7.017, 19.962], [8.904, 5.443, 16.627], [3.058, 6.396, 12.986], [2.658, 9.679, 14.762], [3.264, 2.018, 15.186], [8.859, 5.206, 14.001], [5.826, 9.728, 15.88], [4.977, 6.116, 16.057], [0.259, 2.627, 16.226], [8.791, 1.452, 20.919], [2.338, 7.944, 13.994], [5.686, 9.83, 14.004], [5.98, 8.15, 16.843], [1.714, 2.288, 17.337], [1.234, 3.678, 13.137], [9.589, 3.837, 11.282], [2.129, 6.572, 20.376], [3.64, 1.404, 19.065], [1.467, 6.633, 17.874], [7.117, 3.979, 19.114], [9.617, 7.813, 17.179], [4.453, 0.057, 16.64], [0.169, 6.343, 16.589]]}, "structure_after_r2SCAN": {"cell_angstrom": [10.5, 10.5, 30.0], "elements": "O Si O O O Si Si Si Si O O Si O O O O Si O O O O O O Si O Si O O O O O Si O O O O Si O O Si O O Si O Si Si O O O Si Si Si Si O Si Si O Si O O O Si Si O O O O O O O O O O Hf O O O Hf Hf Hf O O O Hf O O O O Hf Hf Hf Hf O Hf Hf O O O O O Hf Hf O O O Hf Hf Hf O O O O O O O Hf O O O O O O O Hf O O Hf Hf Hf O O Hf O O O O Hf O O O O O O Hf Nb O Ta O Ta O O O O O O Ta Ta Nb O Ta O O O O O O O O O O O Ta", "tags": "1001110111111100000110001101011101111010101110000101000111010000011100012222111221212111111121221122212122212222111211122112121221112211221122121111111111111111111111111111", "positions_angstrom": [[3.145, 8.521, 12.303], [4.524, 10.298, 5.933], [1.972, 4.996, 6.479], [3.238, -0.012, 9.869], [2.288, 4.472, 10.967], [5.687, 0.449, 13.046], [3.104, 3.962, 7.05], [8.886, 4.797, 10.225], [6.219, 7.923, 10.423], [0.58, 8.352, 10.594], [9.748, 2.213, 14.15], [0.458, 9.224, 11.971], [4.322, 0.412, 12.214], [7.393, 4.711, 10.842], [4.598, 0.019, 7.571], [3.506, 0.895, 5.27], [0.924, 6.164, 6.944], [7.426, 4.479, 6.326], [9.435, 8.549, 8.643], [3.903, 3.4, 13.087], [9.479, 9.88, 12.157], [1.912, 10.171, 6.875], [0.801, 6.593, 8.514], [9.848, 1.529, 6.278], [0.706, 8.232, 13.21], [8.054, 4.705, 15.473], [3.828, 8.836, 5.709], [7.584, 8.574, 10.96], [4.62, 3.964, 6.382], [4.626, 4.029, 15.487], [3.289, 6.725, 10.25], [10.318, 7.459, 9.498], [3.237, 8.404, 8.228], [5.675, 1.756, 14.046], [7.585, 6.373, 19.242], [3.855, 6.931, 15.327], [2.93, 0.482, 11.378], [7.57, 10.186, 7.526], [9.35, 2.081, 17.211], [2.565, 8.672, 6.753], [7.011, 0.436, 12.085], [9.697, 3.078, 6.684], [4.373, 2.722, 14.494], [5.406, 7.375, 11.708], [3.798, 7.176, 11.734], [2.15, 1.126, 6.153], [9.974, 0.565, 7.591], [9.91, 5.659, 6.56], [6.497, 2.114, 6.914], [3.374, 5.125, 10.004], [7.138, 0.727, 6.343], [8.14, 10.067, 11.288], [8.919, 4.444, 7.032], [8.658, 4.427, 8.651], [4.135, 9.626, 8.856], [6.178, 5.089, 9.858], [5.423, 9.079, 9.636], [2.604, 3.412, 12.146], [6.092, 4.233, 8.528], [1.512, -0.063, 11.922], [2.488, 2.455, 7.049], [8.942, 10.105, 8.409], [6.124, 3.7, 6.985], [1.508, 7.546, 6.27], [8.492, 1.073, 5.498], [6.396, 6.651, 9.436], [8.58, 0.241, 9.868], [9.474, 6.304, 10.283], [3.309, 4.565, 8.515], [6.03, 0.002, 5.397], [0.724, 1.404, 5.42], [4.82, 4.748, 10.645], [3.887, 2.168, 22.821], [5.637, 3.285, 23.102], [0.39, 4.695, 22.62], [5.63, 4.656, 24.571], [5.496, 6.05, 20.57], [7.388, -0.337, 20.495], [7.249, 4.828, 20.464], [7.39, 0.702, 24.212], [7.388, 9.945, 22.63], [2.178, 0.752, 20.822], [2.136, 9.905, 24.584], [5.484, 2.214, 19.253], [7.384, 7.419, 22.813], [2.197, 9.359, 17.454], [2.089, 8.765, 20.902], [9.05, 8.834, 20.92], [2.008, 7.814, 18.961], [3.903, -0.465, 20.49], [0.582, 4.894, 20.513], [2.153, 2.136, 19.33], [3.875, 4.696, 22.62], [9.217, 2.347, 19.39], [9.141, 3.283, 23.105], [9.134, 4.658, 24.572], [0.296, 8.902, 19.031], [5.633, 3.523, 20.952], [9.142, 9.906, 24.582], [5.638, 9.906, 24.585], [5.635, 8.536, 23.112], [3.883, 4.846, 20.49], [3.884, 9.944, 22.628], [5.724, 8.755, 20.927], [0.39, 2.168, 22.823], [3.881, 5.947, 24.206], [2.138, 3.286, 23.109], [0.342, -0.312, 20.574], [0.389, 9.946, 22.624], [0.383, 7.42, 22.816], [5.641, 1.848, 24.632], [2.13, 7.099, 24.635], [9.136, 3.816, 20.921], [0.336, 1.119, 19.191], [5.672, 0.779, 20.682], [3.889, 0.699, 24.212], [0.726, 3.999, 15.769], [6.775, 5.68, 15.398], [7.395, -0.019, 16.071], [2.14, 1.848, 24.639], [5.635, 7.096, 24.634], [0.851, 0.534, 15.345], [7.526, 1.071, 18.726], [7.382, 5.949, 24.201], [0.451, 3.596, 19.029], [7.38, 4.694, 22.616], [5.782, 7.482, 19.089], [9.135, 8.536, 23.108], [0.389, 0.697, 24.212], [3.952, 8.434, 19.123], [4.813, 5.838, 18.022], [9.076, 7.773, 18.9], [7.391, 2.17, 22.818], [9.131, 7.098, 24.633], [5.676, 2.141, 17.224], [2.186, 3.52, 21.006], [2.133, 8.536, 23.109], [3.883, 7.419, 22.822], [2.566, 2.053, 11.31], [3.836, 3.45, 19.06], [2.134, 4.656, 24.582], [9.139, 1.849, 24.639], [7.315, 8.914, 18.858], [0.383, 5.95, 24.206], [2.584, 0.071, 16.143], [7.558, 3.16, 15.577], [7.39, 1.718, 16.812], [1.094, 6.55, 14.96], [10.012, 3.678, 13.155], [10.164, 6.43, 19.854], [9.027, 4.989, 16.706], [3.216, 6.2, 12.904], [2.797, 9.287, 14.792], [3.314, 1.694, 15.114], [8.944, 4.928, 14.082], [5.935, 9.304, 15.814], [5.016, 5.786, 16.16], [0.399, 2.198, 16.088], [9.016, 0.936, 20.843], [2.375, 7.63, 13.963], [5.768, 9.561, 13.952], [5.992, 7.712, 16.814], [1.841, 1.832, 17.25], [1.356, 3.714, 13.157], [9.67, 3.787, 11.264], [2.333, 6.059, 20.224], [3.848, 0.917, 18.984], [1.626, 6.24, 17.707], [7.344, 3.491, 19.005], [9.732, 7.403, 17.049], [4.617, -0.277, 16.552], [0.279, 5.921, 16.482]]}, "run_times": ["melt and quench of 2 cells with the learned potential PET-MAD, 64 runs (172 atoms): 3,466 to 6,627 s each on 4 vCPUs (AMD EPYC, Intel Xeon).", "r²SCAN relaxation, 128 runs (172 atoms): 137 to 808 s each on 16 vCPUs (AMD EPYC, Intel Xeon).", "HSE06 single point, 4 runs (172 atoms): 474 to 618 s each on 16 vCPUs (AMD EPYC)."]}